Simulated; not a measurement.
{"formula": "Zr5MnSb2", "space_group": "I4/mcm", "property": "electric field gradients and quadrupole couplings", "method": {"name": "r²SCAN", "program": "dft", "known_error": "In our tests on 74 crystals, none a known magnet or with a U, 83 quadrupole couplings lay typically 10% from the measured ones, but small ones can be far off, and in four salts with nearly degenerate d orbitals Fe's Mössbauer splittings were mostly 1.6 to 3 times too large."}, "notes": ["The gradients are for atoms at rest. Vzz is the tensor's principal value of largest size. A coupling is the size of eQVzz/h, for the isotope's tabulated quadrupole moment Q (Stone, IAEA, INDC(NDS)-0833, 2021). A site's number counts its element's sites in the structure's order.", "Spin–orbit coupling is left out, which can move the gradients at and beside Sb. In our tests it moved some heavy elements' by next to nothing, and Bi's in Bi₂Se₃ by over half.", "The gradients are those of the magnetic state, whose order, uneven filling of the orbitals or slight distortion can give a site a gradient or an asymmetry that the structure's symmetry forbids. Where it makes a site's atoms differ, the largest is given. An NQR line leaves out the hyperfine field of that order, which would split it.", "The remaining notes are on the crystal's structure and ground state.", "r²SCAN can give a metal moments that are too large, or that the real one lacks, and can choose the wrong order."], "caution": "Some of these results are doubtful; see the notes after them.", "structure": {"cell": {"a": 11.17, "c": 5.524}, "sites": [["Zr", "4b", 0, 0.5, 0.25], ["Zr", "16k", 0.0767, 0.2123, 0], ["Mn", "4a", 0, 0, 0.25], ["Sb", "8h", 0.1625, 0.6625, 0]], "relaxed_in": "r²SCAN", "starting_structure": "a calculated one, made by putting other elements into a structure from the Materials Project or the Crystallography Open Database and relaxing it with the learned potential PET-OMat"}, "values": {"sites": {"Zr1": {"Vzz_1e21_V_per_m2": 6.54, "asymmetry": 0.0, "isotope": "91Zr", "quadrupole_coupling_size_MHz": 27.8, "highest_NQR_line_MHz": 8.35}, "Zr2": {"Vzz_1e21_V_per_m2": 4.13, "asymmetry": 0.75, "isotope": "91Zr", "quadrupole_coupling_size_MHz": 17.6, "highest_NQR_line_MHz": 4.84}, "Mn": {"Vzz_1e21_V_per_m2": 0.89, "asymmetry": 0.0, "isotope": "55Mn", "quadrupole_coupling_size_MHz": 7.12, "highest_NQR_line_MHz": 2.14}, "Sb": {"Vzz_1e21_V_per_m2": 11.7, "asymmetry": 0.97, "isotope": "121Sb", "quadrupole_coupling_size_MHz": 154, "highest_NQR_line_MHz": 40.8}}}, "ground_state": {"method": "r²SCAN", "program": "dft", "energy_above_hull_meV_per_atom": 4, "magnetic_order": "antiferromagnetic"}, "notes_on_the_results": {"notes": ["By Löwdin's projections, Sb's p orbital along the axis of Vzz holds 1.23 electrons, and the two across it 1.27 each on average. These counts move charge from anions to cations, so they compare only between sites with like neighbours, and to about 0.03 electron. In our tests an imbalance of under 0.2 electron followed the gradient poorly.", "At Zr1, Zr2 and Mn, a coarser mesh of k-points may change the gradient by up to a quarter, or by 0.04 × 10²¹ V/m² where it is small.", "Where the asymmetry is near 1, Vzz's sign and axis say little.", "The remaining notes are on the crystal's structure and ground state.", "Against the structure on which the magnetic orders were first compared, the lowest one's relaxation shifts atoms by up to 0.04 Å."]}, "run_times": {"this_property": ["r²SCAN single point with electric field gradients, 2 runs (32 atoms, spin-polarised): 82 s (72 k-points) and 2.3 min (160 k-points) on 16 vCPUs (AMD EPYC).", "r²SCAN single point (32 atoms, 160 k-points, spin-polarised): 3.0 min on 16 vCPUs (AMD EPYC).", "Together these used 1.8 vCPU-hours."]}}